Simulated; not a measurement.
{"material": "ZrMo₂ on AlN(0001)", "family": "contacts to nitride semiconductors", "design": {"semiconductor": "AlN", "face": "(0001)", "contact": "ZrMo2"}, "name": "ZrMo₂ on AlN(0001)", "semiconductor": "AlN", "semiconductor_face": "(0001)", "contact": "ZrMo2", "contact_structure": "relaxed from COD 1522745", "contact_space_group": "Fd-3m", "spin": "none, so any magnetic order is left out", "terminating_element": null, "segregated_element": null, "method": "Periodic cells of alternating semiconductor and contact, each with two interfaces and its own orientation of the contact, which takes the strain. The learned potential PET-MAD chose each cell's endings and arrangement. Our DFT code then relaxed all but the semiconductor's middle in r²SCAN (PAW, 480 eV). A barrier joins r²SCAN's Fermi level to the bulk's HSE06 band edges through the electrostatic potential in that middle, with spin–orbit coupling in the valence edge. It is the named face's, and the interface energy is the mean of that face's and the opposite one's. The interface energy is against the bulk semiconductor and the strained contact, whose strain energy is the learned potential's, at the chemical potentials given, which are in the middle of any range that is left free, and against the pure element for any added atoms. That with no reservoir has each cell at the potentials that favour it least, of those that the two crystals allow. A relaxation has settled once its forces are under 0.12 eV/Å and the next step promises under 0.03 eV, or once they are under 0.35 eV/Å and two steps have gained under 0.03 eV.", "check_against_measurements": {"summary": "This method failed its comparison with measurements on such contacts. Against published electron barriers of 13 contacts on GaN and AlN, it was 1.16 eV off (root mean square), though studies of n-type and p-type layers differ by more than that among themselves. Within one study, the difference between two contacts was 1.00 eV off, which is worse than the 0.42 eV of predicting none. AlGaN₂, BN, most compounds and interface energies are unchecked. That comparison came before the search was made to favour stoichiometric faces, and a rerun of most of its cases was still worse than predicting none. The calculated gaps of GaN and AlN are 3.15 and 5.61 eV, against a measured 3.43 (Liu et al., MRS Proceedings) and 6.02 (Physical Review B 82, 075208, 2010). So these values are this method's, and aren't known to be a real contact's.", "properties": {}}, "notes": ["with one cell, the barrier is that of the arrangement found, and another search could give a different one", "on this polar face the barrier is rough, as the potential's slope in the semiconductor's middle is followed in a straight line to the face", "every interface is clean and at 0 K; the search lets the outer 3 to 4 Å of each crystal mix, which for a reactive metal can take up most or all of the contact, as that may be only 11 Å thick", "the search is short and can miss the lowest arrangement, and the barriers have no image lowering or band bending", "the k-mesh is shifted to leave out the zone's centre, so states at a band's very edge aren't sampled; a negative barrier means that the Fermi level lies in the band, and its size is rough", "VASP supplied the band edges' small steps from the k-mesh to the true extrema, and the spin–orbit shift", "in choosing the cells, any more or less N than a stoichiometric face has was priced at whichever end of the semiconductor's range of chemical potentials favours it least", "the search could add or remove outer atoms, so the element that meets the contact needn't be the one that usually ends this face"], "electron_barrier_eV": 2.93, "hole_barrier_eV": 2.68, "hse06_band_gap_eV": 5.61, "interface_energy_J_per_m2": 1.65, "interface_energy_with_no_reservoir_J_per_m2": 1.75, "values_are": "means over the cells", "cells_without_a_result": 0, "barrier_standard_error_eV": 0.27, "barrier_standard_error_is": "from the 0.27 eV by which such a contact's cells usually scatter", "chemical_potentials_against_the_elements_eV": {"Al": -1.63, "N": -1.63, "Zr": -0.2, "Mo": -0.1}, "cells": [{"contact_face": "(111)", "contact_strains_percent": [0.2, 0.2], "area_angstrom2": 25.1, "formula": "Al27Mo13N27Zr8", "electron_barrier_eV": 2.93, "hole_barrier_eV": 2.68, "interface_energy_J_per_m2": 1.65, "rough_electron_barrier_at_the_opposite_face_eV": 1.38, "k_mesh": [6, 6, 1], "largest_force_eV_per_angstrom": 0.105, "relaxation_settled": true, "thickest_mixed_layer_angstrom": 0.0, "contact_atoms": 21, "contact_atoms_over_3.6_angstrom_from_the_semiconductors": 15, "structure_from_the_learned_potential": {"lattice_angstrom": [[0.0, 5.38, 0.0], [-4.659, -2.69, 0.0], [-0.066, 1.71, 37.84]], "species": ["Mo", "Mo", "Mo", "Zr", "Mo", "Zr", "N", "N", "N", "Al", "Al", "Al", "N", "N", "N", "Al", "Al", "Al", "N", "N", "N", "Al", "Al", "Al", "N", "N", "N", "Al", "Al", "Al", "N", "N", "N", "Al", "Al", "Al", "N", "N", "N", "Al", "Al", "Al", "N", "N", "N", "Al", "Al", "Al", "N", "N", "N", "Al", "Al", "Al", "N", "N", "N", "Al", "Al", "Al", "Zr", "Mo", "Zr", "Mo", "Mo", "Mo", "Zr", "Mo", "Zr", "Mo", "Mo", "Mo", "Zr", "Mo", "Zr"], "cartesian_positions_angstrom": [[-0.759, 2.294, -14.355], [-3.053, 0.931, -14.325], [-0.735, -0.373, -14.322], [-3.098, -1.784, -12.54], [-1.572, 0.877, -12.049], [-0.008, 3.583, -11.911], [-4.663, 2.656, -10.341], [-3.127, 0.016, -10.342], [-1.527, 2.7, -10.338], [-3.075, 1.82, -9.657], [-4.649, -0.941, -9.658], [-1.592, -0.888, -9.651], [-3.103, 1.797, -7.802], [-4.656, -0.902, -7.804], [-1.558, 4.483, -7.799], [-3.108, 0.002, -7.159], [-4.66, 2.688, -7.159], [-1.551, 2.689, -7.159], [-3.106, -0.001, -5.291], [0.001, -0.0, -5.291], [-1.553, 2.689, -5.29], [-0.0, 1.793, -4.662], [-1.552, 4.483, -4.663], [-3.106, 1.792, -4.662], [0.0, 1.793, -2.781], [-1.553, 4.483, -2.781], [-3.106, 1.793, -2.781], [-3.106, 0.0, -2.193], [0.0, 0.0, -2.193], [-1.553, 2.69, -2.193], [-3.106, 0.0, -0.294], [0.0, 0.0, -0.294], [-1.553, 2.69, -0.294], [0.0, 1.793, 0.294], [-1.553, 4.483, 0.294], [-3.106, 1.793, 0.294], [0.0, 1.793, 2.193], [-1.553, 4.483, 2.193], [-3.106, 1.793, 2.193], [-3.106, 0.0, 2.781], [0.0, 0.0, 2.781], [-1.553, 2.69, 2.781], [-3.106, 0.0, 4.682], [0.0, 0.0, 4.699], [-1.553, 2.69, 4.694], [0.005, 1.799, 5.259], [-1.56, 4.486, 5.259], [-3.104, 1.786, 5.259], [-3.102, 1.78, 7.179], [-4.648, -0.885, 7.179], [-1.567, -0.892, 7.179], [-1.553, 2.691, 7.716], [-4.659, -2.688, 7.699], [-3.106, 0.002, 7.786], [-0.001, 0.001, 9.59], [-1.554, 2.691, 9.634], [-3.107, 0.001, 9.778], [-3.12, 1.879, 10.244], [-0.068, 1.741, 10.243], [-1.474, 4.452, 10.244], [-3.106, -0.0, 12.342], [-1.554, 2.688, 12.466], [-0.001, 5.378, 13.056], [-0.021, 2.685, 14.787], [-2.325, 1.354, 14.791], [-2.325, 4.011, 14.788], [-0.008, 5.372, 16.411], [-3.116, -0.009, 16.965], [-1.561, 2.682, 17.51], [-1.561, -0.01, 19.155], [-3.892, 1.333, 19.154], [-3.893, -1.355, 19.155], [-1.564, 2.68, 20.794], [-0.006, 5.376, 21.343], [-3.121, -0.014, 21.909]]}, "structure_relaxed_in_r2scan": {"lattice_angstrom": [[0.0, 5.38, 0.0], [-4.659, -2.69, 0.0], [-0.028, 1.817, 37.931]], "species": ["Mo", "Mo", "Mo", "Zr", "Mo", "Zr", "N", "N", "N", "Al", "Al", "Al", "N", "N", "N", "Al", "Al", "Al", "N", "N", "N", "Al", "Al", "Al", "N", "N", "N", "Al", "Al", "Al", "N", "N", "N", "Al", "Al", "Al", "N", "N", "N", "Al", "Al", "Al", "N", "N", "N", "Al", "Al", "Al", "N", "N", "N", "Al", "Al", "Al", "N", "N", "N", "Al", "Al", "Al", "Zr", "Mo", "Zr", "Mo", "Mo", "Mo", "Zr", "Mo", "Zr", "Mo", "Mo", "Mo", "Zr", "Mo", "Zr"], "cartesian_positions_angstrom": [[-0.782, 2.202, -14.37], [-3.072, 0.865, -14.378], [-0.764, -0.456, -14.386], [-3.097, -1.798, -12.77], [-1.555, 0.904, -11.988], [0.005, 3.588, -11.922], [-4.688, 2.66, -10.267], [-3.117, 0.041, -10.267], [-1.513, 2.68, -10.267], [-3.084, 1.836, -9.649], [-4.634, -0.936, -9.651], [-1.6, -0.899, -9.65], [-3.103, 1.799, -7.761], [-4.655, -0.903, -7.762], [-1.56, 4.482, -7.762], [-3.108, 0.002, -7.168], [-4.66, 2.686, -7.168], [-1.549, 2.69, -7.168], [-3.108, 0.003, -5.275], [-0.002, -0.004, -5.275], [-1.548, 2.689, -5.274], [0.002, 1.79, -4.676], [-1.556, 4.482, -4.676], [-3.104, 1.795, -4.676], [0.0, 1.793, -2.781], [-1.553, 4.483, -2.781], [-3.106, 1.793, -2.781], [-3.106, 0.0, -2.193], [0.0, 0.0, -2.193], [-1.553, 2.69, -2.193], [-3.106, 0.0, -0.294], [0.0, 0.0, -0.294], [-1.553, 2.69, -0.294], [0.0, 1.793, 0.294], [-1.553, 4.483, 0.294], [-3.106, 1.793, 0.294], [0.0, 1.793, 2.193], [-1.553, 4.483, 2.193], [-3.106, 1.793, 2.193], [-3.106, 0.0, 2.781], [0.0, 0.0, 2.781], [-1.553, 2.69, 2.781], [-3.105, 0.0, 4.663], [-0.001, 0.0, 4.683], [-1.553, 2.689, 4.677], [0.008, 1.801, 5.274], [-1.563, 4.485, 5.274], [-3.104, 1.784, 5.274], [-3.1, 1.774, 7.166], [-4.645, -0.883, 7.166], [-1.572, -0.89, 7.166], [-1.553, 2.691, 7.74], [-4.658, -2.69, 7.718], [-3.106, 0.0, 7.836], [-0.0, -0.0, 9.573], [-1.553, 2.69, 9.616], [-3.106, -0.0, 9.792], [-3.123, 1.899, 10.29], [-0.084, 1.725, 10.289], [-1.452, 4.444, 10.29], [-3.109, -0.0, 12.36], [-1.553, 2.692, 12.52], [-0.001, 5.379, 13.182], [-0.011, 2.684, 14.835], [-2.331, 1.345, 14.835], [-2.332, 4.024, 14.837], [-0.009, 5.368, 16.442], [-3.113, -0.01, 17.025], [-1.559, 2.682, 17.551], [-1.561, -0.012, 19.191], [-3.889, 1.334, 19.191], [-3.89, -1.356, 19.187], [-1.562, 2.675, 20.84], [-0.007, 5.367, 21.345], [-3.114, -0.01, 21.938]]}}], "notes_on_the_results": {"notes": ["the search could add or remove atoms at the chemical potentials given, as if from a reservoir, and the interface energy includes what that gained; had the two crystals been their only source, with pure elements left over, the same cells would give 1.75 J/m², or less if those elements reacted in turn"]}, "run_times": ["structure search with the learned potential PET-MAD (75 atoms): 525 s on 16 vCPUs (AMD EPYC).", "r²SCAN relaxation in our DFT code (75 atoms): 115 s on 16 vCPUs (AMD EPYC).", "r²SCAN single point in our DFT code (75 atoms): 219 s on 16 vCPUs (Intel Xeon)."]}